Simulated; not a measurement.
{"formula": "Ag2ScAlO4", "space_group": "P-3m1", "property": "relaxed structure and formation energy", "method": {"name": "r²SCAN", "program": "dft", "known_error": "On oxides and halides in our tests, it missed measured formation enthalpies by 0.07 eV per atom and volumes by 1% on average. Its competing phases and elements may have used any of our builds. Put on one zero, their energies agreed within 0.13 meV per atom in nine of ten, but about one magnetic run in fifty ended in another state."}, "notes": ["A learned potential took the relaxation's first steps, and DFT finished it. No distortion of lower symmetry was looked for, except any that an order of spins or orbitals brings, so the crystal may be unstable against one.", "The hull is built from a list of measured and predicted phases of these elements, in the same method. Most of those were relaxed by a learned potential and then loosely by DFT, which in a few left the potential's cell as it was.", "In our tests the cohesive energies of 22 transition metals missed by 0.4 eV per atom on average, and a compound carries its elements' errors in proportion.", "A label such as O1 counts that element's sites, in the structure's order.", "The formation energy is relative to fcc Ag, hcp Sc (ferromagnetic in r²SCAN, unlike the real metal; the moments lower that metal by about 40 meV per Sc atom), fcc Al and O₂ molecules.", "Our list of phases has no other structure of this formula, so none was compared.", "r²SCAN puts Cu's and Ag's filled d levels too high, so such a compound's gap is typically 0.8 to 1.5 eV too narrow, and can close."], "values": {"formation_energy_eV_per_atom": -2.273, "energy_above_hull_meV_per_atom": 67, "cohesive_energy_eV_per_atom": 5.36, "band_gap_eV": 2.0, "gap_is_direct": false, "least_direct_gap_eV": 2.8, "density_g_per_cm3": 5.9, "volume_Å3_per_atom": 12.38, "magnetic_order": "none", "dimensions_of_bonding": 3, "is_polar": false, "nearest_neighbours_Å": {"Al–O": 1.98, "Sc–O": 2.07, "Ag–O": 2.08}, "neighbours": {"Ag": "2 O at 2.08 and 2.10 Å (180° apart) and 6 Ag at 3.04 Å", "Sc": "6 O at 2.07 Å [ScO₆ octahedron, angles 85 to 95°]", "Al": "6 O at 1.98 Å [AlO₆ octahedron, angles 80 to 100°]", "O1": "3 Sc at 2.07 Å and 1 Ag at 2.08 Å", "O2": "3 Al at 1.98 Å and 1 Ag at 2.10 Å"}, "shortest_distances_of_other_pairs_Å": {"Sc–Sc": 3.04, "Al–Al": 3.04, "Ag–Al": 3.49, "Ag–Sc": 3.63}, "lowest_mixture_of_other_formulas": [{"formula": "AgAlO2", "space_group": "P6_3/mmc", "share_of_atoms": 0.5, "formation_energy_eV_per_atom": -2.182, "structure_is_from": "the Materials Project"}, {"formula": "AgScO2", "space_group": "P6_3/mmc", "share_of_atoms": 0.5, "formation_energy_eV_per_atom": -2.498, "structure_is_from": "the Materials Project"}], "energy_above_that_mixture_meV_per_atom": 67}, "structure": {"cell": {"a": 3.038, "c": 12.392}, "sites": [["Ag", "2d", "1/3", "2/3", 0.2564], ["Sc", "1a", 0, 0, 0], ["Al", "1b", 0, 0, 0.5], ["O", "2d", "1/3", "2/3", 0.0883], ["O", "2d", "1/3", "2/3", 0.4262]], "relaxed_in": "r²SCAN", "before_relaxation": {"source": "a calculated one from the Open Quantum Materials Database", "space_group": "P-3m1", "cell": {"a": 3.033, "c": 12.457}, "sites": [["Ag", "2d", "1/3", "2/3", 0.2565], ["Sc", "1a", 0, 0, 0], ["Al", "1b", 0, 0, 0.5], ["O", "2d", "1/3", "2/3", 0.0886], ["O", "2d", "1/3", "2/3", 0.4261]]}}, "notes_on_the_results": {"notes": ["Through its 6 O, Sc shares edges with 6 Sc. Through its 6 O, Al shares edges with 6 Al. That count leaves out Ag.", "No moments survive from a start with parallel spins.", "The band gap is indirect, from L to Γ. The least direct gap lies at Γ."]}, "run_times": {"relaxation_and_ground_state": ["The learned potential PET-MAD, first guess at the structure, which DFT may not use (8 atoms): 12 s on 4 vCPUs (AMD EPYC).", "r²SCAN single point, 2 runs (8 atoms): 7 s (432 k-points) and 10 s (128 k-points, spin-polarised) on 4 vCPUs (AMD EPYC).", "r²SCAN relaxation (8 atoms, 128 k-points, 6 steps): 9 s on 4 vCPUs (AMD EPYC).", "r²SCAN single point with band energies, 2 runs (8 atoms, 128 k-points): 6 s (bands at 22 k-points) and 8 s (bands at 96 k-points) on 4 vCPUs (AMD EPYC).", "Together these used 3.5 vCPU-minutes."]}}